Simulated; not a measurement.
{"material": "LaRu₂ on GaN(10-10)", "family": "contacts to nitride semiconductors", "design": {"semiconductor": "GaN", "face": "(10-10)", "contact": "LaRu2"}, "name": "LaRu₂ on GaN(10-10)", "semiconductor": "GaN", "semiconductor_face": "(10-10)", "contact": "LaRu2", "contact_structure": "relaxed from COD 1523459", "contact_space_group": "Fd-3m", "spin": "none, so any magnetic order is left out", "terminating_element": null, "segregated_element": null, "method": "Periodic cells of alternating semiconductor and contact, each with two interfaces and its own orientation of the contact, which takes the strain. The learned potential PET-MAD chose each cell's endings and arrangement. Our DFT code then relaxed all but the semiconductor's middle in r²SCAN (PAW, 480 eV). A barrier joins r²SCAN's Fermi level to the bulk's HSE06 band edges through the electrostatic potential in that middle, with spin–orbit coupling in the valence edge. It and the interface energy are means of the cell's two interfaces. The interface energy is against the bulk semiconductor and the strained contact, whose strain energy is the learned potential's, at the chemical potentials given, which are in the middle of any range that is left free, and against the pure element for any added atoms. That with no reservoir has each cell at the potentials that favour it least, of those that the two crystals allow. A relaxation has settled once its forces are under 0.12 eV/Å and the next step promises under 0.03 eV, or once they are under 0.35 eV/Å and two steps have gained under 0.03 eV.", "check_against_measurements": {"summary": "This method failed its comparison with measurements on such contacts. Against published electron barriers of 13 contacts on GaN and AlN, it was 1.16 eV off (root mean square), though studies of n-type and p-type layers differ by more than that among themselves. Within one study, the difference between two contacts was 1.00 eV off, which is worse than the 0.42 eV of predicting none. AlGaN₂, BN, most compounds and interface energies are unchecked. That comparison came before the search was made to favour stoichiometric faces, and a rerun of most of its cases was still worse than predicting none. The calculated gaps of GaN and AlN are 3.15 and 5.61 eV, against a measured 3.43 (Liu et al., MRS Proceedings) and 6.02 (Physical Review B 82, 075208, 2010). So these values are this method's, and aren't known to be a real contact's.", "properties": {}}, "notes": ["with one cell, the barrier is that of the arrangement found, and another search could give a different one", "every interface is clean and at 0 K; the search lets the outer 3 to 4 Å of each crystal mix, which for a reactive metal can take up most or all of the contact, as that may be only 11 Å thick", "the search is short and can miss the lowest arrangement, and the barriers have no image lowering or band bending", "the k-mesh is shifted to leave out the zone's centre, so states at a band's very edge aren't sampled; a negative barrier means that the Fermi level lies in the band, and its size is rough", "VASP supplied the band edges' small steps from the k-mesh to the true extrema, and the spin–orbit shift", "in choosing the cells, any more or less N than a stoichiometric face has was priced at whichever end of the semiconductor's range of chemical potentials favours it least"], "caution": "Some of these results are doubtful; see the notes after them.", "electron_barrier_eV": 1.35, "hole_barrier_eV": 1.8, "hse06_band_gap_eV": 3.15, "interface_energy_J_per_m2": 0.48, "interface_energy_with_no_reservoir_J_per_m2": 0.56, "values_are": "means over the cells", "cells_without_a_result": 0, "barrier_standard_error_eV": 0.27, "barrier_standard_error_is": "from the 0.27 eV by which such a contact's cells usually scatter", "chemical_potentials_against_the_elements_eV": {"Ga": -0.65, "N": -0.65, "La": -0.15, "Ru": -0.08}, "cells": [{"contact_face": "(111)", "contact_strains_percent": [1.8, -4.3], "area_angstrom2": 49.7, "formula": "Ga46La16N46Ru26", "electron_barrier_eV": 1.35, "hole_barrier_eV": 1.8, "interface_energy_J_per_m2": 0.48, "rough_electron_barriers_at_the_semiconductors_upper_and_lower_faces_from_the_field_in_its_middle_eV": [1.22, 1.49], "k_mesh": [6, 4, 1], "largest_force_eV_per_angstrom": 0.163, "relaxation_settled": true, "thickest_mixed_layer_angstrom": 0.5, "contact_atoms": 42, "contact_atoms_over_3.6_angstrom_from_the_semiconductors": 30, "structure_from_the_learned_potential": {"lattice_angstrom": [[0.0, 5.194, 0.0], [-9.565, 0.0, 0.0], [0.842, -0.179, 38.631]], "species": ["Ru", "Ru", "Ru", "Ru", "Ru", "Ru", "La", "Ru", "La", "Ru", "La", "La", "N", "Ga", "N", "Ga", "Ga", "Ga", "N", "Ga", "N", "N", "N", "N", "Ga", "N", "Ga", "Ga", "Ga", "N", "Ga", "N", "Ga", "N", "Ga", "N", "Ga", "N", "Ga", "N", "Ga", "N", "Ga", "N", "Ga", "N", "Ga", "N", "Ga", "N", "Ga", "N", "Ga", "N", "Ga", "N", "Ga", "N", "Ga", "N", "Ga", "N", "Ga", "N", "Ga", "N", "Ga", "N", "Ga", "N", "Ga", "N", "Ga", "N", "Ga", "N", "Ga", "Ga", "Ga", "N", "N", "N", "N", "N", "Ga", "N", "Ga", "Ga", "Ga", "Ga", "N", "Ga", "N", "N", "N", "Ga", "N", "N", "Ga", "Ga", "Ga", "Ga", "N", "La", "N", "La", "Ru", "La", "Ru", "La", "Ru", "Ru", "Ru", "Ru", "Ru", "Ru", "La", "La", "Ru", "Ru", "La", "La", "Ru", "Ru", "Ru", "Ru", "Ru", "Ru", "La", "La", "Ru", "Ru", "La", "La"], "cartesian_positions_angstrom": [[-4.332, 4.197, -13.449], [-6.636, 0.171, -13.449], [-4.316, 1.454, -13.408], [-1.586, 2.836, -13.331], [-9.08, 1.507, -13.258], [-9.038, 4.171, -13.126], [-6.72, 2.704, -11.949], [-3.309, 2.868, -11.62], [-1.871, 0.25, -11.149], [-8.322, 0.224, -11.085], [-5.147, 5.103, -10.348], [-0.006, 2.852, -9.728], [-9.476, 0.282, -9.478], [-3.409, 2.496, -9.186], [-3.259, 0.584, -9.16], [-6.378, 2.263, -8.932], [-9.541, 5.199, -7.485], [-3.179, 5.176, -7.362], [-3.206, 3.212, -7.383], [-6.377, 0.098, -7.357], [-0.007, 3.239, -7.375], [-6.387, 3.308, -7.297], [-1.56, 0.624, -6.497], [-8.002, 0.665, -6.453], [-1.583, 2.58, -6.464], [-4.76, 0.642, -6.392], [-8.02, 2.624, -6.414], [-4.771, 2.596, -6.392], [-4.78, -0.001, -4.572], [-4.782, 3.244, -4.58], [-1.585, -0.001, -4.624], [-1.601, 3.229, -4.623], [-7.978, 0.008, -4.6], [-7.972, 3.247, -4.589], [-6.377, 2.599, -3.682], [-6.377, 0.642, -3.682], [-3.188, 2.599, -3.682], [-3.188, 0.642, -3.682], [0.0, 2.599, -3.682], [0.0, 0.642, -3.682], [-3.188, 0.002, -1.841], [-3.188, 3.239, -1.841], [0.0, 0.002, -1.841], [0.0, 3.239, -1.841], [-6.377, 0.002, -1.841], [-6.377, 3.239, -1.841], [-4.783, 2.599, -0.92], [-4.783, 0.642, -0.92], [-1.594, 2.599, -0.92], [-1.594, 0.642, -0.92], [-7.971, 2.599, -0.92], [-7.971, 0.642, -0.92], [-1.594, 0.002, 0.92], [-1.594, 3.239, 0.92], [-7.971, 0.002, 0.92], [-7.971, 3.239, 0.92], [-4.783, 0.002, 0.92], [-4.783, 3.239, 0.92], [-3.188, 2.599, 1.841], [-3.188, 0.642, 1.841], [0.0, 2.599, 1.841], [0.0, 0.642, 1.841], [-6.377, 2.599, 1.841], [-6.377, 0.642, 1.841], [0.0, 0.002, 3.682], [0.0, 3.239, 3.682], [-6.377, 0.002, 3.682], [-6.377, 3.239, 3.682], [-3.188, 0.002, 3.682], [-3.188, 3.239, 3.682], [-1.59, 2.6, 4.604], [-1.592, 0.642, 4.604], [-7.977, 2.599, 4.596], [-7.976, 0.644, 4.592], [-4.779, 2.6, 4.592], [-4.782, 0.646, 4.59], [-7.99, 5.196, 6.418], [-4.778, 5.198, 6.416], [-1.581, 5.199, 6.438], [-7.995, 3.242, 6.444], [-4.767, 3.243, 6.443], [-1.578, 3.242, 6.459], [-6.388, 0.657, 7.295], [-3.189, 0.648, 7.332], [-6.386, 2.606, 7.313], [-9.558, 0.633, 7.382], [-3.167, 2.603, 7.36], [-0.001, 2.593, 7.414], [-6.408, 5.222, 9.101], [-3.154, 5.218, 9.154], [-6.393, 3.264, 9.143], [-0.014, 5.184, 9.22], [-3.14, 3.254, 9.234], [-0.014, 3.222, 9.289], [-4.816, 0.717, 9.994], [-4.78, 2.668, 10.04], [-1.606, 0.615, 10.106], [-7.954, 0.651, 10.133], [-7.955, 2.649, 10.247], [-1.589, 2.555, 10.274], [-4.828, 4.911, 11.655], [-7.735, 4.837, 11.805], [-1.501, 2.781, 12.271], [-1.625, 0.066, 12.454], [-3.964, 1.051, 12.804], [-5.987, 2.328, 13.124], [-2.854, 2.415, 13.832], [-9.304, 2.656, 13.961], [-7.769, 5.197, 14.214], [-4.368, 4.879, 14.773], [-2.019, 1.37, 15.908], [-9.436, 0.04, 16.02], [-1.94, 3.863, 16.128], [-6.836, 3.803, 16.172], [-6.78, 1.339, 16.123], [-4.456, 2.423, 16.268], [-9.2, 2.597, 17.7], [-4.359, -0.006, 17.972], [-5.983, 2.667, 18.473], [-1.212, -0.028, 18.432], [-7.601, 0.02, 18.932], [-2.7, 2.532, 19.014], [-5.189, 1.338, 20.726], [-0.383, 3.968, 20.668], [-7.534, 2.561, 20.645], [-2.693, -0.04, 20.764], [-5.093, 3.949, 20.656], [-0.285, 1.36, 20.741], [-7.538, -0.022, 22.418], [-2.657, 2.632, 22.437], [-4.25, 0.093, 22.893], [-9.04, 2.604, 22.941], [-5.895, 2.639, 23.449], [-1.016, 0.035, 23.717]]}, "structure_relaxed_in_r2scan": {"lattice_angstrom": [[0.0, 5.194, 0.0], [-9.565, 0.0, 0.0], [1.13, -0.302, 38.71]], "species": ["Ru", "Ru", "Ru", "Ru", "Ru", "Ru", "La", "Ru", "La", "Ru", "La", "La", "N", "Ga", "N", "Ga", "Ga", "Ga", "N", "Ga", "N", "N", "N", "N", "Ga", "N", "Ga", "Ga", "Ga", "N", "Ga", "N", "Ga", "N", "Ga", "N", "Ga", "N", "Ga", "N", "Ga", "N", "Ga", "N", "Ga", "N", "Ga", "N", "Ga", "N", "Ga", "N", "Ga", "N", "Ga", "N", "Ga", "N", "Ga", "N", "Ga", "N", "Ga", "N", "Ga", "N", "Ga", "N", "Ga", "N", "Ga", "N", "Ga", "N", "Ga", "N", "Ga", "Ga", "Ga", "N", "N", "N", "N", "N", "Ga", "N", "Ga", "Ga", "Ga", "Ga", "N", "Ga", "N", "N", "N", "Ga", "N", "N", "Ga", "Ga", "Ga", "Ga", "N", "La", "N", "La", "Ru", "La", "Ru", "La", "Ru", "Ru", "Ru", "Ru", "Ru", "Ru", "La", "La", "Ru", "Ru", "La", "La", "Ru", "Ru", "Ru", "Ru", "Ru", "Ru", "La", "La", "Ru", "Ru", "La", "La"], "cartesian_positions_angstrom": [[-4.332, 4.172, -13.474], [-6.737, 0.069, -13.553], [-4.328, 1.364, -13.44], [-1.651, 2.766, -13.323], [-9.195, 1.401, -13.266], [-9.135, 4.154, -13.189], [-6.82, 2.655, -11.987], [-3.398, 2.823, -11.641], [-1.884, 0.217, -11.153], [-8.364, 0.192, -11.091], [-5.222, 5.088, -10.434], [0.009, 2.831, -9.66], [-9.538, 0.29, -9.447], [-3.415, 2.518, -9.182], [-3.328, 0.601, -9.192], [-6.385, 2.257, -8.938], [-9.545, 5.198, -7.464], [-3.199, 5.189, -7.387], [-3.206, 3.224, -7.372], [-6.373, 0.098, -7.395], [0.001, 3.239, -7.341], [-6.371, 3.3, -7.294], [-1.576, 0.633, -6.498], [-7.997, 0.667, -6.45], [-1.59, 2.587, -6.457], [-4.761, 0.652, -6.394], [-7.999, 2.624, -6.407], [-4.774, 2.602, -6.388], [-4.782, 0.006, -4.586], [-4.78, 3.251, -4.57], [-1.589, 0.004, -4.632], [-1.6, 3.237, -4.61], [-7.975, 0.012, -4.612], [-7.97, 3.253, -4.577], [-6.377, 2.599, -3.682], [-6.377, 0.642, -3.682], [-3.188, 2.599, -3.682], [-3.188, 0.642, -3.682], [0.0, 2.599, -3.682], [0.0, 0.642, -3.682], [-3.188, 0.002, -1.841], [-3.188, 3.239, -1.841], [0.0, 0.002, -1.841], [0.0, 3.239, -1.841], [-6.377, 0.002, -1.841], [-6.377, 3.239, -1.841], [-4.783, 2.599, -0.92], [-4.783, 0.642, -0.92], [-1.594, 2.599, -0.92], [-1.594, 0.642, -0.92], [-7.971, 2.599, -0.92], [-7.971, 0.642, -0.92], [-1.594, 0.002, 0.92], [-1.594, 3.239, 0.92], [-7.971, 0.002, 0.92], [-7.971, 3.239, 0.92], [-4.783, 0.002, 0.92], [-4.783, 3.239, 0.92], [-3.188, 2.599, 1.841], [-3.188, 0.642, 1.841], [0.0, 2.599, 1.841], [0.0, 0.642, 1.841], [-6.377, 2.599, 1.841], [-6.377, 0.642, 1.841], [0.0, 0.002, 3.682], [0.0, 3.239, 3.682], [-6.377, 0.002, 3.682], [-6.377, 3.239, 3.682], [-3.188, 0.002, 3.682], [-3.188, 3.239, 3.682], [-1.591, 2.6, 4.607], [-1.593, 0.643, 4.601], [-7.976, 2.599, 4.599], [-7.974, 0.645, 4.588], [-4.78, 2.601, 4.597], [-4.782, 0.647, 4.587], [-7.987, 5.196, 6.42], [-4.782, 5.197, 6.418], [-1.586, 5.197, 6.44], [-7.99, 3.242, 6.44], [-4.772, 3.244, 6.439], [-1.583, 3.24, 6.454], [-6.387, 0.656, 7.301], [-3.194, 0.646, 7.332], [-6.384, 2.606, 7.33], [-9.559, 0.64, 7.365], [-3.177, 2.599, 7.364], [0.001, 2.596, 7.404], [-6.407, 5.222, 9.117], [-3.179, 5.207, 9.161], [-6.387, 3.259, 9.151], [-0.008, 5.188, 9.206], [-3.152, 3.245, 9.222], [-0.008, 3.227, 9.267], [-4.814, 0.691, 10.043], [-4.779, 2.654, 10.092], [-1.609, 0.621, 10.068], [-7.961, 0.648, 10.126], [-7.953, 2.641, 10.241], [-1.587, 2.553, 10.224], [-4.953, 4.821, 11.682], [-7.775, 4.808, 11.817], [-1.493, 2.777, 12.232], [-1.702, 0.039, 12.369], [-4.051, 0.977, 12.903], [-6.07, 2.238, 13.21], [-2.882, 2.361, 13.693], [-9.35, 2.574, 13.966], [-7.825, 5.089, 14.259], [-4.417, 4.758, 14.8], [-2.017, 1.218, 15.91], [-9.503, -0.135, 16.001], [-1.961, 3.608, 15.988], [-6.851, 3.619, 16.144], [-6.83, 1.207, 16.151], [-4.402, 2.237, 16.384], [-9.229, 2.427, 17.717], [-4.308, -0.238, 17.995], [-6.012, 2.383, 18.497], [-1.183, -0.165, 18.38], [-7.537, -0.167, 18.919], [-2.678, 2.387, 19.083], [-4.98, 1.138, 20.737], [-0.179, 3.783, 20.672], [-7.439, 2.43, 20.648], [-2.583, -0.185, 20.824], [-4.999, 3.673, 20.739], [-0.181, 1.08, 20.714], [-7.242, -0.172, 22.4], [-2.387, 2.446, 22.493], [-3.926, -0.162, 22.907], [-8.77, 2.442, 22.984], [-5.653, 2.408, 23.518], [-0.708, -0.152, 23.718]]}}], "notes_on_the_results": {"notes": ["the search could add or remove atoms at the chemical potentials given, as if from a reservoir, and the interface energy includes what that gained; had the two crystals been their only source, with pure elements left over, the same cells would give 0.56 J/m², or less if those elements reacted in turn", "the learned potential has this contact's own cell up to 5% from r²SCAN's, so its choice of cells, and the strain energy that the interface energy rests on, are less sure"]}, "run_times": ["structure search with the learned potential PET-MAD (134 atoms): 496 s on 16 vCPUs (Intel Xeon).", "r²SCAN relaxation in our DFT code (134 atoms): 613 s on 16 vCPUs (AMD EPYC).", "r²SCAN single point in our DFT code (134 atoms): 2,185 s on 16 vCPUs (Intel Xeon)."]}